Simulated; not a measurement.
{"series": "Ions by the loss of NCO from M(NCO), in the gas", "what_changes": "the central atom, M", "about": "These values are gathered from the members' own records, and the series may have further members that aren't given here. A pair of members is compared in the methods that have both. The methods disagree on it if two put it in opposite orders, each by more than any stated margin, and it's otherwise too close to tell if one is within that margin. Signs are counted likewise. A percentage is null where the mean size is within the margin. Agreement between methods doesn't show that they're right.", "quantities": [{"quantity": "the threshold at 0 K of dissociative attachment, with the electron on what is lost, in eV", "methods_and_checks": ["A threshold is the least energy that an electron has to bring for the parts at rest, with no barrier or resonance calculated, and a negative one means that the step gives out energy. Single points in PySCF, in a triple-zeta basis with diffuse functions (quadruple zeta for CCSD(T)), on ωB97X-D3(BJ) structures, with a shared spin–orbit shift and, unless the value is vertical, zero-point energy. A member may never have been made. Each ion has the lowest form that any start reached. Other isomers weren't searched for, and may lie lower. Thresholds of attachment aren't checked against measurements."], "members": [{"member": "e⁻ + Hf(NCO) → Hf + NCO⁻", "note": "One determinant may give only part of the spin–orbit lowering of the free Hf, so thresholds that produce it may be too high.", "ωB97M-V": 1.75, "PBE0-D3(BJ)": 1.83, "r²SCAN-D4": 1.87, "B2GP-PLYP-D3(BJ)": 1.82, "CCSD(T)": 1.74}, {"member": "e⁻ + Zn(NCO) → Zn + NCO⁻", "ωB97M-V": -1.6, "PBE0-D3(BJ)": -1.42, "r²SCAN-D4": -1.31, "B2GP-PLYP-D3(BJ)": -1.52, "CCSD(T)": -1.56}, {"member": "e⁻ + Al(NCO) → Al + NCO⁻", "ωB97M-V": 1.86, "PBE0-D3(BJ)": 1.77, "r²SCAN-D4": 1.79, "B2GP-PLYP-D3(BJ)": 1.79, "CCSD(T)": 1.71}, {"member": "e⁻ + Ga(NCO) → Ga + NCO⁻", "ωB97M-V": 1.11, "PBE0-D3(BJ)": 1.18, "r²SCAN-D4": 1.22, "B2GP-PLYP-D3(BJ)": 1.18, "CCSD(T)": 1.07}, {"member": "e⁻ + In(NCO) → In + NCO⁻", "ωB97M-V": 0.65, "PBE0-D3(BJ)": 0.71, "r²SCAN-D4": 0.75, "B2GP-PLYP-D3(BJ)": 0.73, "CCSD(T)": 0.61}, {"member": "e⁻ + Si(NCO) → Si + NCO⁻", "ωB97M-V": 1.23, "PBE0-D3(BJ)": 1.29, "r²SCAN-D4": 1.3, "B2GP-PLYP-D3(BJ)": 1.17, "CCSD(T)": 1.05}], "agreement": {"margin": 0.05, "all methods": {"on_each_member's_sign": {"agree": 6, "disagree": 0}, "on_each_pair's_order": {"agree": 13, "disagree": 1, "too_close_to_tell": 1}}, "PBE0-D3(BJ) against ωB97M-V": {"on_each_member's_sign": {"agree": 6, "disagree": 0}, "on_each_pair's_order": {"agree": 14, "disagree": 1}, "mean_difference": 0.06, "mean_absolute_difference_as_percent_of_the_mean_size": 6.6, "mean_absolute_difference_in_changes_between_members_as_percent_of_their_mean_size": 6.9}, "r²SCAN-D4 against ωB97M-V": {"on_each_member's_sign": {"agree": 6, "disagree": 0}, "on_each_pair's_order": {"agree": 14, "disagree": 1}, "mean_difference": 0.103, "mean_absolute_difference_as_percent_of_the_mean_size": 9.3, "mean_absolute_difference_in_changes_between_members_as_percent_of_their_mean_size": 9.5}, "B2GP-PLYP-D3(BJ) against ωB97M-V": {"on_each_member's_sign": {"agree": 6, "disagree": 0}, "on_each_pair's_order": {"agree": 13, "disagree": 0, "too_close_to_tell": 2}, "mean_difference": 0.0283, "mean_absolute_difference_as_percent_of_the_mean_size": 5.2, "mean_absolute_difference_in_changes_between_members_as_percent_of_their_mean_size": 5.6}, "CCSD(T) against ωB97M-V": {"on_each_member's_sign": {"agree": 6, "disagree": 0}, "on_each_pair's_order": {"agree": 13, "disagree": 0, "too_close_to_tell": 2}, "mean_difference": -0.0633, "mean_absolute_difference_as_percent_of_the_mean_size": 5.6, "mean_absolute_difference_in_changes_between_members_as_percent_of_their_mean_size": 7.3}}}, {"quantity": "the threshold at 0 K of dissociative ionisation, in eV", "methods_and_checks": ["A threshold is the least energy that an electron has to bring for the parts at rest, with no barrier or resonance calculated, and a negative one means that the step gives out energy. Single points in PySCF, in a triple-zeta basis with diffuse functions (quadruple zeta for CCSD(T)), on ωB97X-D3(BJ) structures, with a shared spin–orbit shift and, unless the value is vertical, zero-point energy. A member may never have been made. Each ion has the lowest form that any start reached. Other isomers weren't searched for, and may lie lower. The check that follows covers only the members that are marked as within it. On 16 measured thresholds of dissociative ionisation (of halomethanes, three hydrides and three carbonyls), ωB97M-V is off by a mean of 0.25 eV (2.1%), which passes the limit of 3% that was set beforehand, as do its trends."], "members": [{"member": "e⁻ + Hf(NCO) → Hf⁺ + NCO + 2 e⁻", "note": "In ωB97M-V, Hf⁺ is a mixture of spins (⟨S²⟩ is 0.91, against 0.75 for a pure doublet), and no energy is corrected for that. One determinant may give only part of the spin–orbit lowering of the free Hf⁺, so thresholds that produce it may be too high.", "ωB97M-V": 11.69, "PBE0-D3(BJ)": 11.82, "r²SCAN-D4": 11.77, "B2GP-PLYP-D3(BJ)": 11.91, "CCSD(T)": 11.75}, {"member": "e⁻ + Zn(NCO) → Zn⁺ + NCO + 2 e⁻", "ωB97M-V": 11.31, "PBE0-D3(BJ)": 11.29, "r²SCAN-D4": 11.47, "B2GP-PLYP-D3(BJ)": 11.36, "CCSD(T)": 11.4}, {"member": "e⁻ + Al(NCO) → Al⁺ + NCO + 2 e⁻", "ωB97M-V": 11.0, "PBE0-D3(BJ)": 11.27, "r²SCAN-D4": 11.3, "B2GP-PLYP-D3(BJ)": 11.26, "CCSD(T)": 11.26}, {"member": "e⁻ + Ga(NCO) → Ga⁺ + NCO + 2 e⁻", "ωB97M-V": 10.51, "PBE0-D3(BJ)": 10.63, "r²SCAN-D4": 10.74, "B2GP-PLYP-D3(BJ)": 10.72, "CCSD(T)": 10.62}, {"member": "e⁻ + In(NCO) → In⁺ + NCO + 2 e⁻", "ωB97M-V": 9.9, "PBE0-D3(BJ)": 9.95, "r²SCAN-D4": 10.01, "B2GP-PLYP-D3(BJ)": 10.06, "CCSD(T)": 9.95}, {"member": "e⁻ + Si(NCO) → Si⁺ + NCO + 2 e⁻", "ωB97M-V": 12.61, "PBE0-D3(BJ)": 12.9, "r²SCAN-D4": 12.95, "B2GP-PLYP-D3(BJ)": 12.76, "CCSD(T)": 12.74}], "agreement": {"margin": 0.05, "all methods": {"on_each_member's_sign": {"agree": 6, "disagree": 0}, "on_each_pair's_order": {"agree": 14, "disagree": 0, "too_close_to_tell": 1}}, "PBE0-D3(BJ) against ωB97M-V": {"on_each_member's_sign": {"agree": 6, "disagree": 0}, "on_each_pair's_order": {"agree": 14, "disagree": 0, "too_close_to_tell": 1}, "mean_difference": 0.14, "mean_absolute_difference_as_percent_of_the_mean_size": 1.3, "mean_absolute_difference_in_changes_between_members_as_percent_of_their_mean_size": 12.8}, "r²SCAN-D4 against ωB97M-V": {"on_each_member's_sign": {"agree": 6, "disagree": 0}, "on_each_pair's_order": {"agree": 15, "disagree": 0}, "mean_difference": 0.203, "mean_absolute_difference_as_percent_of_the_mean_size": 1.8, "mean_absolute_difference_in_changes_between_members_as_percent_of_their_mean_size": 11.1}, "B2GP-PLYP-D3(BJ) against ωB97M-V": {"on_each_member's_sign": {"agree": 6, "disagree": 0}, "on_each_pair's_order": {"agree": 15, "disagree": 0}, "mean_difference": 0.175, "mean_absolute_difference_as_percent_of_the_mean_size": 1.6, "mean_absolute_difference_in_changes_between_members_as_percent_of_their_mean_size": 7.5}, "CCSD(T) against ωB97M-V": {"on_each_member's_sign": {"agree": 6, "disagree": 0}, "on_each_pair's_order": {"agree": 15, "disagree": 0}, "mean_difference": 0.117, "mean_absolute_difference_as_percent_of_the_mean_size": 1.0, "mean_absolute_difference_in_changes_between_members_as_percent_of_their_mean_size": 7.4}}}, {"quantity": "the threshold at 0 K of dissociative attachment, with the electron on what remains, in eV", "methods_and_checks": ["A threshold is the least energy that an electron has to bring for the parts at rest, with no barrier or resonance calculated, and a negative one means that the step gives out energy. Single points in PySCF, in a triple-zeta basis with diffuse functions (quadruple zeta for CCSD(T)), on ωB97X-D3(BJ) structures, with a shared spin–orbit shift and, unless the value is vertical, zero-point energy. A member may never have been made. Each ion has the lowest form that any start reached. Other isomers weren't searched for, and may lie lower. Thresholds of attachment aren't checked against measurements."], "members": [{"member": "e⁻ + Al(NCO) → Al⁻ + NCO", "ωB97M-V": 5.03, "PBE0-D3(BJ)": 4.68, "r²SCAN-D4": 4.56, "B2GP-PLYP-D3(BJ)": 5.08, "CCSD(T)": 4.86}, {"member": "e⁻ + Ga(NCO) → Ga⁻ + NCO", "note": "One determinant may give only part of the spin–orbit lowering of the free Ga⁻, so thresholds that produce it may be too high.", "ωB97M-V": 4.42, "PBE0-D3(BJ)": 4.26, "r²SCAN-D4": 4.15, "B2GP-PLYP-D3(BJ)": 4.6, "CCSD(T)": 4.4}, {"member": "e⁻ + In(NCO) → In⁻ + NCO", "note": "One determinant may give only part of the spin–orbit lowering of the free In⁻, so thresholds that produce it may be too high.", "ωB97M-V": 3.89, "PBE0-D3(BJ)": 3.75, "r²SCAN-D4": 3.65, "B2GP-PLYP-D3(BJ)": 4.1, "CCSD(T)": 3.89}, {"member": "e⁻ + Si(NCO) → Si⁻ + NCO", "ωB97M-V": 3.43, "PBE0-D3(BJ)": 3.26, "r²SCAN-D4": 3.13, "B2GP-PLYP-D3(BJ)": 3.51, "CCSD(T)": 3.22}], "agreement": {"margin": 0.05, "all methods": {"on_each_member's_sign": {"agree": 4, "disagree": 0}, "on_each_pair's_order": {"agree": 6, "disagree": 0}}, "PBE0-D3(BJ) against ωB97M-V": {"on_each_member's_sign": {"agree": 4, "disagree": 0}, "on_each_pair's_order": {"agree": 6, "disagree": 0}, "mean_difference": -0.205, "mean_absolute_difference_as_percent_of_the_mean_size": 4.9, "mean_absolute_difference_in_changes_between_members_as_percent_of_their_mean_size": 12.0}, "r²SCAN-D4 against ωB97M-V": {"on_each_member's_sign": {"agree": 4, "disagree": 0}, "on_each_pair's_order": {"agree": 6, "disagree": 0}, "mean_difference": -0.32, "mean_absolute_difference_as_percent_of_the_mean_size": 7.6, "mean_absolute_difference_in_changes_between_members_as_percent_of_their_mean_size": 13.5}, "B2GP-PLYP-D3(BJ) against ωB97M-V": {"on_each_member's_sign": {"agree": 4, "disagree": 0}, "on_each_pair's_order": {"agree": 6, "disagree": 0}, "mean_difference": 0.13, "mean_absolute_difference_as_percent_of_the_mean_size": 3.1, "mean_absolute_difference_in_changes_between_members_as_percent_of_their_mean_size": 10.9}, "CCSD(T) against ωB97M-V": {"on_each_member's_sign": {"agree": 4, "disagree": 0}, "on_each_pair's_order": {"agree": 6, "disagree": 0}, "mean_difference": -0.1, "mean_absolute_difference_as_percent_of_the_mean_size": 2.4, "mean_absolute_difference_in_changes_between_members_as_percent_of_their_mean_size": 14.6}}}]}